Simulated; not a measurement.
{"formula": "Nb2O5", "space_group": "P1", "property": "point defect", "of": {"defect": "O vacancy", "site": ["O", "1a", 0.8555, 0.3051, 0.4093]}, "method": {"name": "DD-RSH-CAM supercell at one k-point, with the atoms held where r²SCAN left them after a search in PBEsol, and corrected for its size", "program": "VASP 6.6.1, with our DFT code for the band gap and the permittivities, and pydefect 0.10.1 for the correction", "known_error": "Seven anion vacancies' levels were 0.2 eV from measured ones on average."}, "notes": ["VASP then ran DD-RSH-CAM on four of the defect's structures and on the perfect cell, with the atoms held. Those are the states that were stable in r²SCAN or might become so, and the hybrid hasn't tested any other charge. The valence-band top is the perfect cell's highest level, moved by r²SCAN's step from its k-point to the true top, and the gap of 4.0 eV is DD-RSH-CAM's by our DFT code. DD-RSH-CAM's share of exact exchange falls from 100% at short range to 21% at long range, which is the inverse of the crystal's electronic permittivity, and is half way between at 0.4 Å. Where a band edge is made of d levels whose shell isn't full, DD-RSH-CAM's gap can be far too wide: by 1 to 3 eV in the monoxides from MnO to NiO (Liu et al., 2020, J. Phys.: Condens. Matter 32, 015502). In our tests it is 0.7 eV too wide in TiO₂, whose shell is empty, and in LiCoO₂, whose cobalt has no moment, it is 6.5 eV where HSE06 gives 4.2.", "The remaining notes are on the crystal's structure and ground state.", "The gap in r²SCAN is typically 20 to 30% too narrow, by our tests."], "caution": "Some of these results are doubtful; see the notes after them.", "structure": {"cell": {"a": 3.809, "b": 14.487, "c": 15.202, "alpha": 104.89, "beta": 97.24, "gamma": 97.51}, "sites": [["Nb", "1a", 0, 0, 0], ["Nb", "1a", 0.008, 0.8072, 0.262], ["Nb", "1a", 0.0754, 0.6235, 0.5349], ["Nb", "1a", 0.1689, 0.0757, 0.2613], ["Nb", "1a", 0.2097, 0.8895, 0.5351], ["Nb", "1a", 0.3432, 0.1587, 0.5313], ["Nb", "1a", 0.423, 0.1159, 0.7341], ["Nb", "1a", 0.5553, 0.3851, 0.7303], ["Nb", "1a", 0.6019, 0.1988, 0.0042], ["Nb", "1a", 0.688, 0.651, 0.7304], ["Nb", "1a", 0.7101, 0.4674, 0.0036], ["Nb", "1a", 0.768, 0.2745, 0.2655], ["Nb", "1a", 0.8255, 0.9214, 0.733], ["Nb", "1a", 0.8357, 0.7285, -0.0005], ["Nb", "1a", 0.928, 0.5461, 0.266], ["Nb", "1a", 0.9405, 0.3532, 0.5325], ["O", "1a", 0.0117, 0.481, 0.5476], ["O", "1a", 0.0267, 0.3696, 0.6881], ["O", "1a", 0.0755, 0.1592, 0.9925], ["O", "1a", 0.0913, 0.0523, 0.1314], ["O", "1a", 0.1092, 0.9524, 0.2643], ["O", "1a", 0.1387, 0.871, 0.4155], ["O", "1a", 0.1511, 0.7612, 0.5462], ["O", "1a", 0.1703, 0.6519, 0.6942], ["O", "1a", 0.2131, 0.4517, 0.9858], ["O", "1a", 0.2555, 0.2392, 0.2746], ["O", "1a", 0.2619, 0.1178, 0.4089], ["O", "1a", 0.3082, 0.0476, 0.5731], ["O", "1a", 0.3274, 0.9517, 0.7067], ["O", "1a", 0.3563, 0.7397, 0.9881], ["O", "1a", 0.4061, 0.5345, 0.2771], ["O", "1a", 0.4386, 0.3228, 0.5587], ["O", "1a", 0.4579, 0.227, 0.6925], ["O", "1a", 0.5049, 0.1567, 0.8565], ["O", "1a", 0.5127, 0.0353, 0.9908], ["O", "1a", 0.5456, 0.8228, 0.2799], ["O", "1a", 0.5936, 0.6226, 0.571], ["O", "1a", 0.614, 0.5133, 0.7192], ["O", "1a", 0.6228, 0.4037, 0.85], ["O", "1a", 0.6622, 0.3221, 1.0011], ["O", "1a", 0.677, 0.2222, 0.134], ["O", "1a", 0.6936, 0.1153, 0.273], ["O", "1a", 0.7388, 0.905, 0.5773], ["O", "1a", 0.7534, 0.7935, 0.7177], ["O", "1a", 0.7692, 0.695, 0.8523], ["O", "1a", 0.7851, 0.5934, 0.9846], ["O", "1a", 0.8139, 0.5069, 0.1333], ["O", "1a", 0.8325, 0.3995, 0.2702], ["O", "1a", 0.8555, 0.3051, 0.4093], ["O", "1a", 0.869, 0.1975, 0.5442], ["O", "1a", 0.8972, 0.0771, 0.7213], ["O", "1a", 0.9118, 0.9694, 0.8561], ["O", "1a", 0.9329, 0.8749, 0.9952], ["O", "1a", 0.9397, 0.7677, 0.1322], ["O", "1a", 0.9814, 0.6812, 0.2809], ["O", "1a", 0.9927, 0.5796, 0.4129]], "relaxed_in": "r²SCAN", "starting_structure": "a calculated one from the Materials Project"}, "values": {"host_band_gap_eV": 4.03, "stable_charges": [2, 1, 0], "further_charges_may_be_stable": true, "transition_levels": [{"charges": "+2/+1", "above_valence_band_eV": 2.84, "below_conduction_band_eV": 1.18}, {"charges": "+1/0", "above_valence_band_eV": null, "below_conduction_band_eV": null}]}, "ground_state": {"method": "r²SCAN", "program": "our DFT code", "energy_above_hull_meV_per_atom": 0, "magnetic_order": "none"}, "notes_on_the_results": {"notes": ["Charges from +2 to 0 were calculated, in a supercell of 168 atoms whose images lie 11.4 Å apart. There, at one mean-value k-point, away from Γ, VASP relaxed nine defect structures with PBEsol, and then, with r²SCAN, the best at each charge that the defect held. A relaxation stops, often at its first step in the second functional, once it is predicted to gain under 4 meV more in the first or 8 meV in the second, and that gain is counted. One that runs out of steps may have up to 50 meV left. The size correction (after Kumagai and Oba) uses a static permittivity of 25 to 42 by axis. Of three sites it is on the one that is lowest at a charge of +2, by 0.46 and 3.06 eV in PBEsol. Its other charges were started only there, and on another site its levels may differ. Of the 40 sites that O has, only three were calculated.", "As the Fermi level rises through the gap, the defect's charge goes from +2 to +1, then 0. (+2/+1) lies 2.84 eV above the valence-band top and 1.18 eV below the conduction-band bottom. (+1/0) isn't settled: at a charge of 0, a further electron may well be held like the one before it, but this method can't show by how much. It isn't known whether the defect can turn negative.", "Counting from the valence-band top, the study from r²SCAN's energies, in HSE06's gap of 3.0 eV, has (+2/+1) at 2.24 eV; (+1/0) not settled. That puts (+2/+1) 0.81 eV below HSE06's conduction-band bottom. That study's energy at a charge of +1 isn't plain r²SCAN's, whose self-interaction tends to spread a carrier. The trapped electron's energy is taken from its orbital, as calculated in the same structure without that carrier.", "At a charge of +2, its 2 nearest Nb (at first 1.79 to 2.09 Å away) move by 0.2 to 0.4 Å outwards. At a charge of +1, with one unpaired electron and 84% of the atoms' spin on one Nb, its 2 nearest Nb (at first 1.79 to 2.09 Å away) move about 0.25 Å outwards.", "At a charge of +2, DD-RSH-CAM leaves a force of 0.8 eV/Å, net of any in the perfect cell, on an atom, so that state might gain up to some tenths of an eV by relaxing. With self-interaction taken out, the study in r²SCAN traps an electron 0.81 eV from the conduction-band bottom, at a charge of +1. Methods can differ by half an eV or more on such a carrier, even on one structure.", "These further numbers aren't settled. By DD-RSH-CAM's own states, at +2, +1 and 0, (+1/0) lies 0.83 eV inside the conduction band.", "Another form of this crystal is 4 meV per atom lower, so this one may be unstable to a distortion that this supercell can't hold."]}, "run_times": {"this_property": ["Our DFT code, r²SCAN DFPT permittivity and Born charges with their ground state (56 atoms, 24 k-points, further k-points of its own for the field's response): 3.9 min on 16 vCPUs (Intel Xeon).", "Our DFT code, RPA@r²SCAN dielectric matrix at one q-point with its ground state (56 atoms, 2 k-points, 3,306 empty bands, 100 eV screening cutoff): 7.2 min on 16 vCPUs (Intel Xeon).", "Our DFT code, DD-RSH-CAM single point (56 atoms, 10 k-points): 7.9 min on 32 vCPUs (Intel Xeon).", "Our DFT code, DD-RSH-CAM's screened stand-in single point with band energies (56 atoms, 10 k-points, bands at 3 k-points): 15 min on 32 vCPUs (Intel Xeon).", "Our DFT code, r²SCAN single point, 2 runs (56 atoms): 33 s (16 k-points) and 87 s (56 k-points) on 16 vCPUs (Intel Xeon).", "Our DFT code, HSE06 single point with band energies (56 atoms, 10 k-points, bands at 3 k-points): 11 min on 32 vCPUs (Intel Xeon).", "Our DFT code, r²SCAN single point with band energies (56 atoms, 24 k-points, bands at 4 k-points): 13 s on 16 vCPUs (AMD EPYC).", "Our DFT code, r²SCAN DFPT Γ-point phonons, permittivity and Born charges with their ground state (56 atoms, 24 k-points, further k-points of its own for the field's response): 20 min on 16 vCPUs (AMD EPYC).", "pydefect, finite-size charge corrections, 14 runs: 2 to 6 s each on 4 vCPUs, summing to 44 s.", "Its runs, timed or not, include those on the perfect crystal, and the semilocal search for the defect's structures."]}}